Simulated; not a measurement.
{"formula": "MgGa2Al3", "space_group": "C2/m", "property": "plasma frequency and Fermi velocity", "method": {"name": "r²SCAN", "program": "The DFT code and BoltzTraP2 26.3.1", "known_error": "In our tests on 28 metals, its plasma frequencies missed the measured ones by 13% in the median and were mostly too high, most of all in the magnets Fe and FeSn, at 1.7 and 2.6 times the measured."}, "notes": ["BoltzTraP2 interpolated the bands from 13130 irreducible k-points. The sums over the Fermi surface are at 300 K, without spin–orbit coupling. The plasma frequency is Drude's, unscreened. All electrons are taken to have one mean free path λ, which isn't calculated. Correlations that make electrons heavier are left out."], "structure": {"cell": {"a": 17.706, "b": 2.955, "c": 9.253, "beta": 120.49}, "sites": [["Mg", "4i", 0.125, 0, 0.0198], ["Ga", "4i", 0.209, 0, 0.8242], ["Ga", "4i", 0.4641, 0, 0.8278], ["Al", "4i", 0.1057, 0, 0.4706], ["Al", "4i", 0.2902, 0, 0.6431], ["Al", "4i", 0.4429, 0, 0.3268]], "relaxed_in": "r²SCAN", "starting_structure": "a calculated one from the Alexandria database"}, "values": {"plasma_frequency_eV": 8.35, "rms_fermi_velocity_1e5_m_per_s": 11.3, "resistivity_times_mean_free_path_1e-16_ohm_m2": 8.63, "lowest_plasma_frequency_eV": 7.89, "highest_plasma_frequency_eV": 8.85, "resistivity_times_mean_free_path_along_best_axis_1e-16_ohm_m2": 7.82, "resistivity_times_mean_free_path_along_worst_axis_1e-16_ohm_m2": 9.13}, "ground_state": {"method": "r²SCAN", "program": "dft", "energy_above_hull_meV_per_atom": 98, "magnetic_order": "none"}, "notes_on_the_results": {"notes": ["The plasma frequency is 8.85 eV at 15° from c, 8.27 at 15° from the normal to the bc plane and 7.89 along b, with a root mean square of 8.35. On their own k-mesh, these sums have 0.36 states per eV and atom at the Fermi level.", "The resistivity times λ is 7.82 × 10⁻¹⁶ Ω m² at 7° from c, 9.06 at 7° from the normal to the bc plane and 9.13 along b, with a harmonic mean of 8.63."]}, "run_times": {"this_property": ["r²SCAN single point with band energies, 21 runs (12 atoms, 216 k-points): from 8 s (bands at 111 k-points) to 45 s (bands at 1,875 k-points) on 16 vCPUs (AMD EPYC), summing to 8.9 min.", "BoltzTraP2, band interpolation and Boltzmann transport, 4 runs (12 atoms): from 20 s (10 bands, 791 irreducible k-points) to 44 s (10 bands, 2,378 irreducible k-points) on 4 vCPUs (AMD EPYC), summing to 1.8 min.", "BoltzTraP2, band interpolation and Boltzmann transport, 2 runs (12 atoms, 10 bands): 4.5 min (6,258 irreducible k-points) and 9.6 min (13,130 irreducible k-points) on 32 vCPUs.", "Together these used 10 vCPU-hours."]}}